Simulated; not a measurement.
{"subject": "A step of wet etching: the Si–N bond of Si(OSi(OH)₃)(OH)₂–NHSiH₃, attacked in water by HF with H₃PO₄, with 3 further water molecules", "context": "The cluster is a free molecule that stands for one site of nitride with silica on it, with no lattice to hold it. The etchant is met in hot phosphoric acid with a fluoride. Clusters and etchants are crossed systematically, so this needn't be a workable etch, and one step's rate isn't a film's etch rate.", "cluster_smiles": "O[Si](O)(O)O[Si:1](O)(O)[NH:2][SiH3]", "etchant_smiles": "[FH:3].OP(O)(O)=O", "numbered_atoms": "1 is the centre, 2 leaves it, and 3 or an atom like it attacks. Protons on N, O, S and halogens are free to move, so the names are of the starting forms.", "total_charge": 0, "method": {"search": "A learned potential (OrbMol-v2), with a correction for the solvent that we fitted to DFT, searched at random for the complexes, intermediates and saddles, with protons passing directly or by way of the other molecules. It kept only paths on which the named etchant breaks the named bond, though a water may bind the centre too, and which leave the cluster's other bonds whole. So an attack by another of the molecules, on another bond or on a capping group may be faster. Most of that search ran on a quicker network that we taught to copy the potential, which then refined the lowest. All structures are closed shells, so no path by way of radicals, or of the solid's own electrons and holes, was searched.", "structures_and_vibrations": "B3LYP-D4 in PySCF, in a C-PCM continuum of water with SMD's radii (but at least 2 Å for metals), then converged the lowest candidates, followed each saddle downhill to both its ends by relaxations in short steps, and gave the vibrations, by differences of its forces. Its basis is def2-SVP on H to F, and def2-TZVP on heavier atoms without the main groups' f functions, with diffuse functions on N, chalcogens and halogens. Every structure, vibration and energy here is from DFT or beyond. ", "energies": "Final energies are single points by PySCF, in the def2-TZVPD basis with density fitting, in SMD's continuum of water at 25 °C, with SMD18's radii for Br and I and at least 2 Å for each metal. Elements past Kr have def2's scalar-relativistic core potentials, and there is no other relativity, no spin–orbit coupling and no counterpoise correction. The second continuum is C-PCM, with 1.2 times the van der Waals radii (1.32 Å for H, and at least 2.4 Å for metals) and no surface tensions. The values in a vacuum are on the same structures. There most ions with two or more negative charges don't bind their last electrons, which only the basis holds in. CCSD(T) is a composite estimate of its basis limit in a vacuum, with ωB97M-V's solvation energy added: Hartree–Fock in quadruple zeta, MP2's correlation extrapolated from triple and quadruple zeta (both by PySCF), and Psi4's DLPNO-CCSD(T) less its local MP2 in triple zeta, with its normal cut-offs, but for a tight one on pairs and looser ones on triples. The bases are jun-cc-pV(n+d)Z for H, B to F and Al to Cl, cc-pwCVnZ for the d block, and aug-cc-pwCVnZ less its highest diffuse shell for the heavier p block, with core potentials from Cu on. The d block's outer cores and the heavier p block's d shells are correlated, and other cores are frozen. On 14 small reactions of ours, the local approximation was 0.014 eV (0.6% of their mean size) from canonical CCSD(T) on average, and at most 0.04 eV (3%), and bound every complex a little too weakly.", "charges_and_bond_orders": "Charges, Wiberg's bond orders (both in intrinsic atomic orbitals) and frontier levels are ωB97M-V's in SMD. Atoms are numbered by their lines in that point's own structure, and angles are in degrees.", "free_energies": "A free energy adds to each method's energy the zero-point and thermal terms of a rigid rotor and harmonic oscillator, with Grimme's free-rotor entropy for soft modes, at 1 mol/L. Each state is the lowest arrangement that was found for it, with no symmetry number or entropy of conformers, so values are for one bond. Changes of conformer and of hydrogen bonds, the moves of protons away from an intermediate's centre or within the reactants' and products' complexes, and a metal's uptake of water are all taken to be fast.", "barriers_and_rates": "The barrier is the largest rise in free energy along the path, from the separate reactants, their complex, or any intermediate that is reached before that rise's top. B3LYP-D4, with estimated thermal terms, judges which minima off the path are so reached. But where such a minimum seemed deep enough to raise the barrier, and its way in lay within about 30 kJ/mol of that top, ωB97M-V at 25 °C settles it for all methods. Every method's barrier is along the path that is lowest by ωB97M-V, which needn't be its own lowest. Rates are Eyring's, with no tunnelling or recrossing. The continuum is that of pure water at 25 °C at every temperature, which is a rough stand-in for a hot or concentrated bath, and its own entropy is counted in the energy. Bringing molecules together costs a gas's entropy here, so a barrier from the separate reactants probably grows too fast with temperature, by roughly 15 kJ/mol in 100 K, and these rates give no reliable activation energy."}, "known_errors": "These calculations missed their check against measurements, in every method. On 31 measured rates of molecules in water, ωB97M-V's barriers are 13 kJ/mol (17%) off on average, which is over a hundredfold in rate. It orders 49 of 53 clearly different pairs of molecules' rates rightly, but its differences are about as far off as the measured ones are large. Against 19 etch rates of Si, Ge and their compounds, each taken as one site's barrier, it's 27 kJ/mol (30%) off, and orders only 16 of 21 clear pairs rightly, so it doesn't predict selectivities. Its 22 activation energies are 30 kJ/mol (51%) too low on average. No molecule tested an oxidation, fluoride's attack on Si, or any bond of Si or Ge but Si–O, and nothing tested HfO₂, ZrO₂, a low-k film or any III–V compound but AlN. For Si–N bonds, ωB97M-V's barriers are 38 kJ/mol (40%) too low on average against six etch rates of silicon nitride, and they wrongly make it faster than silica in dilute HF. In our own tests, three new searches in place of the one, with an earlier and less thorough way of following them up, moved 102 barriers by 4 kJ/mol (6%) on average, 13 of them by over 10, and by at most 26. Converging and vibrating the structures again in a triple-zeta basis on every atom moved 21 smaller cases' barriers by 1.2 kJ/mol (1.4%) on average, and by at most 4. The forces leave out the grid's response. Adding it, on a finer grid, moved 34 structures' free energies by 0.3 kJ/mol on average (0.4% of a typical barrier), and by at most 3.", "separate_reactants": {"about": "The zero of every level is the cluster alone at 1 mol/L, and the etchant together with its waters at 1 mol/L, each in the continuum. That leaves out the coming together of HF and H₃PO₄ from a dilute bath, whose free energy is +3 kJ/mol by ωB97M-V at 1 mol/L, from three waters round each.", "cluster": {"centre": "Si6", "centre's_charge": 1.92, "centre's_neighbours": [{"atoms": "Si6–N9", "group": "NH(Si), which leaves", "length_ang": 1.702, "bond_order": 0.79, "charge": -1.21, "hydrogen_bonds_accepted": 0}, {"atoms": "Si6–O5", "group": "O(Si)", "length_ang": 1.635, "bond_order": 0.68, "charge": -1.02, "hydrogen_bonds_accepted": 0, "angle_from_the_leaving_atom": 104}, {"atoms": "Si6–O7", "group": "OH", "length_ang": 1.637, "bond_order": 0.76, "charge": -0.91, "hydrogen_bonds_accepted": 0, "angle_from_the_leaving_atom": 115}, {"atoms": "Si6–O8", "group": "OH", "length_ang": 1.64, "bond_order": 0.75, "charge": -0.91, "hydrogen_bonds_accepted": 0, "angle_from_the_leaving_atom": 115}], "highest_filled_eV": -9.941, "lowest_empty_eV": 0.56, "imaginary_modes_counted_as_real_per_cm": ["16i"]}, "etchant_with_its_waters": {"molecules": "H₃PO₄ + HF + 3 H₂O", "highest_filled_eV": -11.449}}, "mechanism": "associative: the centre takes a new group, and the bond breaks afterwards", "lowest_path_found": [{"point": "the reactants' complex", "molecules": "Si₃H₁₀NO₆⁺ + H₂PO₄⁻ + HF + 3 H₂O", "free_energy_at_25_C_kJ_per_mol": {"ωB97M-V": 16.7, "PBE0-D3(BJ)": 2.7, "r²SCAN-D4": 1.7, "LC-ωPBE-D3(BJ)": 9.9, "ωB97M-V in C-PCM": 16.0}, "energy_without_thermal_terms_by_ωB97M-V_kJ_per_mol": -59.8, "centre": "Si6", "centre's_charge": 1.93, "centre's_neighbours": [{"atoms": "Si6–N9", "group": "NH₂(Si), which leaves", "length_ang": 1.81, "bond_order": 0.57, "charge": -0.99, "hydrogen_bonds_accepted": 0}, {"atoms": "Si6–O5", "group": "O(Si)", "length_ang": 1.613, "bond_order": 0.75, "charge": -1.01, "hydrogen_bonds_accepted": 0, "angle_from_the_leaving_atom": 105}, {"atoms": "Si6–O7", "group": "OH", "length_ang": 1.612, "bond_order": 0.82, "charge": -0.91, "hydrogen_bonds_accepted": 1, "angle_from_the_leaving_atom": 107}, {"atoms": "Si6–O8", "group": "OH", "length_ang": 1.616, "bond_order": 0.8, "charge": -0.89, "hydrogen_bonds_accepted": 0, "angle_from_the_leaving_atom": 110}]}, {"point": "saddle 1", "what": "Between the two ends of its descents, Si6–F11 forms.", "unstable_mode_per_cm": "150i", "that_mode_mostly_changes": ["Si6–F11"], "free_energy_at_25_C_kJ_per_mol": {"ωB97M-V": 24.0, "PBE0-D3(BJ)": 21.0, "r²SCAN-D4": 13.1, "LC-ωPBE-D3(BJ)": 23.9, "ωB97M-V in C-PCM": 26.4}, "energy_without_thermal_terms_by_ωB97M-V_kJ_per_mol": -60.6, "centre": "Si6", "centre's_charge": 1.91, "centre's_neighbours": [{"atoms": "Si6–N9", "group": "NH₂(Si), which leaves", "length_ang": 1.863, "bond_order": 0.52, "charge": -0.94, "hydrogen_bonds_accepted": 0}, {"atoms": "Si6–O5", "group": "O(Si)", "length_ang": 1.62, "bond_order": 0.72, "charge": -1.01, "hydrogen_bonds_accepted": 0, "angle_from_the_leaving_atom": 98}, {"atoms": "Si6–O7", "group": "OH", "length_ang": 1.628, "bond_order": 0.79, "charge": -0.9, "hydrogen_bonds_accepted": 0, "angle_from_the_leaving_atom": 96}, {"atoms": "Si6–O8", "group": "OH", "length_ang": 1.61, "bond_order": 0.81, "charge": -0.92, "hydrogen_bonds_accepted": 0, "angle_from_the_leaving_atom": 99}, {"atoms": "Si6–F11", "group": "F", "length_ang": 2.405, "bond_order": 0.15, "charge": -0.64, "hydrogen_bonds_accepted": 2, "angle_from_the_leaving_atom": 172}]}, {"point": "intermediate 1", "what": "an adduct", "molecules": "Si₃H₁₀NO₆F + H₃PO₄ + 3 H₂O", "free_energy_at_25_C_kJ_per_mol": {"ωB97M-V": -14.8, "PBE0-D3(BJ)": -18.1, "r²SCAN-D4": -24.6, "LC-ωPBE-D3(BJ)": -14.9, "ωB97M-V in C-PCM": -15.9}, "energy_without_thermal_terms_by_ωB97M-V_kJ_per_mol": -102.5, "centre": "Si6", "centre's_charge": 1.91, "centre's_neighbours": [{"atoms": "Si6–N9", "group": "NH₂(Si), which leaves", "length_ang": 2.022, "bond_order": 0.39, "charge": -0.95, "hydrogen_bonds_accepted": 0}, {"atoms": "Si6–O5", "group": "O(Si)", "length_ang": 1.655, "bond_order": 0.66, "charge": -1.02, "hydrogen_bonds_accepted": 0, "angle_from_the_leaving_atom": 87}, {"atoms": "Si6–O7", "group": "OH", "length_ang": 1.665, "bond_order": 0.72, "charge": -0.9, "hydrogen_bonds_accepted": 0, "angle_from_the_leaving_atom": 84}, {"atoms": "Si6–O8", "group": "OH", "length_ang": 1.661, "bond_order": 0.7, "charge": -0.88, "hydrogen_bonds_accepted": 1, "angle_from_the_leaving_atom": 90}, {"atoms": "Si6–F11", "group": "F", "length_ang": 1.692, "bond_order": 0.52, "charge": -0.64, "hydrogen_bonds_accepted": 0, "angle_from_the_leaving_atom": 177}]}, {"point": "saddle 2", "what": "Between the two ends of its descents, Si6–N9 breaks.", "unstable_mode_per_cm": "177i", "that_mode_mostly_changes": ["Si6–N9"], "free_energy_at_25_C_kJ_per_mol": {"ωB97M-V": -9.0, "PBE0-D3(BJ)": -11.4, "r²SCAN-D4": -18.9, "LC-ωPBE-D3(BJ)": -5.3, "ωB97M-V in C-PCM": -10.2}, "energy_without_thermal_terms_by_ωB97M-V_kJ_per_mol": -90.5, "centre": "Si6", "centre's_charge": 1.95, "centre's_neighbours": [{"atoms": "Si6–N9", "group": "NH₂(Si), which leaves", "length_ang": 2.406, "bond_order": 0.22, "charge": -0.98, "hydrogen_bonds_accepted": 0}, {"atoms": "Si6–O5", "group": "O(Si)", "length_ang": 1.632, "bond_order": 0.69, "charge": -1.02, "hydrogen_bonds_accepted": 0, "angle_from_the_leaving_atom": 82}, {"atoms": "Si6–O7", "group": "OH", "length_ang": 1.639, "bond_order": 0.76, "charge": -0.89, "hydrogen_bonds_accepted": 0, "angle_from_the_leaving_atom": 85}, {"atoms": "Si6–O8", "group": "OH", "length_ang": 1.64, "bond_order": 0.74, "charge": -0.88, "hydrogen_bonds_accepted": 1, "angle_from_the_leaving_atom": 84}, {"atoms": "Si6–F11", "group": "F", "length_ang": 1.648, "bond_order": 0.56, "charge": -0.62, "hydrogen_bonds_accepted": 0, "angle_from_the_leaving_atom": 179}]}, {"point": "the products' complex", "molecules": "Si₂H₅O₆F + H₂PO₄⁻ + SiH₆N⁺ + 3 H₂O", "free_energy_at_25_C_kJ_per_mol": {"ωB97M-V": -55.5, "PBE0-D3(BJ)": -62.9, "r²SCAN-D4": -69.8, "LC-ωPBE-D3(BJ)": -51.9, "ωB97M-V in C-PCM": -53.7}, "energy_without_thermal_terms_by_ωB97M-V_kJ_per_mol": -145.3, "centre": "Si6", "centre's_charge": 2.0, "centre's_neighbours": [{"atoms": "Si6–N9", "group": "NH₃(Si), which leaves", "length_ang": 4.594, "bond_order": 0, "charge": -0.8, "hydrogen_bonds_accepted": 0}, {"atoms": "Si6–O5", "group": "O(Si)", "length_ang": 1.616, "bond_order": 0.73, "charge": -1.02, "hydrogen_bonds_accepted": 0}, {"atoms": "Si6–O7", "group": "OH", "length_ang": 1.627, "bond_order": 0.76, "charge": -0.91, "hydrogen_bonds_accepted": 1}, {"atoms": "Si6–O8", "group": "OH", "length_ang": 1.616, "bond_order": 0.8, "charge": -0.94, "hydrogen_bonds_accepted": 0}, {"atoms": "Si6–F11", "group": "F", "length_ang": 1.606, "bond_order": 0.63, "charge": -0.58, "hydrogen_bonds_accepted": 0}]}], "barrier": {"at_25_C_kJ_per_mol": {"ωB97M-V": 24.0, "PBE0-D3(BJ)": 21.0, "r²SCAN-D4": 13.1, "LC-ωPBE-D3(BJ)": 23.9, "ωB97M-V in C-PCM": 26.4}, "range_over_the_methods_kJ_per_mol": 13.3, "that_range_as_percent_of_ωB97M-V's_barrier": 55, "by_ωB97M-V_it_runs": "from the separate reactants to saddle 1", "its_parts_by_ωB97M-V_kJ_per_mol": {"energy_in_a_vacuum": -100.2, "the_continuum": 39.6, "zero_point_energy": 19.6, "thermal_enthalpy": -6.2, "minus_T_times_entropy": 71.3}, "the_same_rise_by_the_structures'_B3LYP-D4_kJ_per_mol": 16.1}, "rates": [{"celsius": 25, "barrier_by_ωB97M-V_kJ_per_mol": 24.0, "log10_of_the_rate_per_second_with_1_mol_per_L_of_etchant_with_its_parts_together": {"ωB97M-V": 8.6, "PBE0-D3(BJ)": 9.1, "r²SCAN-D4": 10.5, "LC-ωPBE-D3(BJ)": 8.6, "ωB97M-V in C-PCM": 8.2}}, {"celsius": 80, "barrier_by_ωB97M-V_kJ_per_mol": 37.2, "log10_of_the_rate_per_second_with_1_mol_per_L_of_etchant_with_its_parts_together": {"ωB97M-V": 7.4, "PBE0-D3(BJ)": 7.8, "r²SCAN-D4": 9.0, "LC-ωPBE-D3(BJ)": 7.4, "ωB97M-V in C-PCM": 7.0}}, {"celsius": 160, "barrier_by_ωB97M-V_kJ_per_mol": 56.6, "log10_of_the_rate_per_second_with_1_mol_per_L_of_etchant_with_its_parts_together": {"ωB97M-V": 6.1, "PBE0-D3(BJ)": 6.5, "r²SCAN-D4": 7.4, "LC-ωPBE-D3(BJ)": 6.1, "ωB97M-V in C-PCM": 5.8}}], "net_reaction": {"about": "That bond's reaction with the neutral reagent, between separate molecules in the continuum with no explicit water, each at 1 mol/L but for water, which is pure. Against eight measured equilibria, ωB97M-V's net reactions are 28 kJ/mol (109%) too favourable for the four in which HF replaces a borate's OH, and 6 (47%) off on average for the rest. Against the NBS tables (Wagman et al., J. Phys. Chem. Ref. Data 11, Suppl. 2, 1982), ωB97M-V in SMD hydrates a lone HF 14 kJ/mol (43%) too weakly, and a water 4 kJ/mol (16%) too strongly, which by itself makes the side with HF too high.", "smiles": "F + O[Si](O)(O)O[Si](O)(O)N[SiH3] >> N[SiH3] + O[Si](O)(O)O[Si](O)(O)F", "free_energy_at_25_C_kJ_per_mol": {"ωB97M-V": -68.6, "PBE0-D3(BJ)": -64.0, "r²SCAN-D4": -74.2, "LC-ωPBE-D3(BJ)": -61.9, "CCSD(T)": -69.9, "ωB97M-V in C-PCM": -72.2}, "energy_without_thermal_terms_by_ωB97M-V_kJ_per_mol": -58.9}, "starts_in_the_search": 9905, "series": ["Si(OH)₂R–NHSiH₃, in which what changes is the group R on the centre", "Si(OSi(OH)₃)(OH)₂–NHSiH₃ with each etchant"], "structures_ang": {"the separate cluster": ["O -2.575 -1.842 -0.080", "Si -1.360 -1.075 -0.852", "O -0.640 -1.980 -2.007", "O -1.985 0.238 -1.595", "O -0.277 -0.688 0.290", "Si 0.190 0.273 1.528", "O 0.645 -0.624 2.820", "O -1.072 1.108 2.158", "N 1.421 1.245 0.867", "Si 2.025 1.239 -0.762", "H -3.312 -2.202 -0.596", "H -0.121 -2.755 -1.745", "H -1.404 0.783 -2.149", "H 1.427 -1.189 2.734", "H -1.462 1.815 1.622", "H 1.875 1.906 1.500", "H 2.972 2.371 -0.892", "H 2.731 -0.025 -1.098", "H 0.921 1.402 -1.743"], "the reactants' complex": ["O 0.818 -1.291 -2.770", "Si 1.818 -0.044 -2.471", "O 2.503 0.477 -3.851", "O 2.899 -0.522 -1.334", "O 0.994 1.254 -1.900", "Si 0.168 1.904 -0.677", "O 0.869 1.747 0.766", "O -0.134 3.441 -1.074", "N -1.386 0.977 -0.623", "Si -2.563 1.051 -2.019", "F -2.695 1.457 1.744", "O -0.279 -1.498 -0.326", "P 0.572 -1.794 0.891", "O 0.057 -3.065 1.679", "O 1.999 -2.329 0.446", "O 0.708 -0.606 1.829", "O -2.323 -2.691 2.854", "O -1.548 -0.066 3.142", "O 3.709 1.305 0.403", "H 0.329 -1.578 -1.956", "H 3.103 -0.107 -4.339", "H 3.301 0.175 -0.735", "H 0.829 0.843 1.229", "H -0.510 4.060 -0.428", "H -1.903 1.216 0.261", "H -3.188 2.385 -1.966", "H -3.531 -0.036 -1.785", "H -1.773 0.848 -3.247", "H -2.190 0.752 2.395", "H -1.087 -0.036 -0.480", "H -0.833 -2.953 2.119", "H -2.480 -3.219 3.654", "H -3.076 -2.882 2.269", "H 2.432 -1.727 -0.221", "H -0.663 -0.218 2.702", "H -1.972 -0.957 3.113", "H 4.193 2.066 0.046", "H 2.832 1.657 0.658"], "saddle 1": ["O 2.628 -1.377 1.938", "Si 1.031 -1.434 2.251", "O 0.280 -2.390 1.161", "O 0.756 -2.074 3.723", "O 0.409 0.080 2.169", "Si 0.414 1.509 1.406", "O 1.599 2.572 1.746", "O -0.308 1.548 -0.033", "N -0.897 2.351 2.426", "Si -2.215 1.291 3.144", "F 2.325 0.603 0.260", "O -0.352 -0.524 -1.711", "P 0.889 -1.262 -2.141", "O 0.890 -1.742 -3.618", "O 1.073 -2.612 -1.356", "O 2.164 -0.382 -1.960", "O -2.015 -1.802 0.064", "O 0.181 -0.017 -5.347", "O -1.477 1.187 -3.577", "H 2.813 -0.674 1.265", "H -0.670 -2.189 0.890", "H 1.150 -1.652 4.502", "H 2.436 2.352 1.301", "H -0.264 0.779 -0.662", "H -1.331 3.092 1.854", "H -2.687 0.421 2.054", "H -3.264 2.223 3.599", "H -1.598 0.557 4.259", "H 2.250 0.071 -1.020", "H -0.438 2.867 3.192", "H 0.646 -1.036 -4.336", "H 0.840 -2.568 -0.379", "H -1.546 -1.295 -0.641", "H -2.564 -1.150 0.527", "H -0.460 0.519 -4.806", "H 0.895 0.594 -5.588", "H -2.414 0.969 -3.701", "H -1.167 0.594 -2.854"], "intermediate 1": ["O 0.509 -2.126 -2.388", "Si -1.031 -1.535 -2.383", "O -1.694 -1.992 -3.807", "O -1.811 -2.254 -1.156", "O -1.046 0.074 -2.245", "Si -0.342 1.424 -1.597", "O -0.913 2.922 -2.047", "O 0.746 1.226 -0.358", "N -1.868 1.471 -0.270", "Si -2.020 2.891 0.822", "F 0.914 1.463 -2.728", "O 0.393 -2.304 1.936", "P -0.612 -1.149 2.175", "O 0.175 0.212 2.184", "O -1.195 -1.400 3.627", "O -1.759 -1.054 1.231", "O 1.923 -2.324 -0.024", "O 3.152 0.111 0.025", "O 2.654 0.265 2.696", "H 1.127 -1.809 -3.065", "H -2.581 -1.675 -4.033", "H -1.785 -1.834 -0.256", "H -0.401 3.347 -2.751", "H 2.360 0.621 -0.281", "H -2.715 1.402 -0.847", "H -2.680 2.442 2.069", "H -0.669 3.403 1.120", "H -2.846 3.905 0.137", "H 1.415 -2.302 -0.868", "H -1.860 0.588 0.272", "H 1.174 0.195 2.469", "H -0.535 -1.485 4.338", "H 3.906 0.405 -0.507", "H 0.447 0.972 0.536", "H 1.027 -2.279 1.080", "H 2.461 -1.494 -0.031", "H 2.977 -0.528 3.152", "H 3.007 0.204 1.773"], "saddle 2": ["O 0.574 -2.054 -2.212", "Si -0.917 -1.343 -2.187", "O -1.712 -1.610 -3.590", "O -1.714 -2.000 -0.943", "O -0.780 0.265 -2.072", "Si 0.047 1.576 -1.562", "O -0.456 3.043 -2.092", "O 0.946 1.458 -0.196", "N -1.807 1.718 -0.035", "Si -3.428 1.711 -0.732", "F 1.327 1.484 -2.597", "O 0.581 -2.126 2.103", "P -0.406 -0.957 2.352", "O 0.394 0.394 2.325", "O -0.952 -1.186 3.824", "O -1.579 -0.865 1.442", "O 2.072 -2.179 0.109", "O 3.337 0.239 0.183", "O 2.876 0.413 2.855", "H 1.174 -1.838 -2.943", "H -1.884 -2.523 -3.864", "H -1.646 -1.594 -0.035", "H -1.186 3.490 -1.645", "H 2.558 0.780 -0.099", "H -1.680 0.879 0.550", "H -4.471 1.950 0.297", "H -3.495 2.797 -1.739", "H -3.658 0.399 -1.368", "H 1.546 -2.167 -0.724", "H -1.644 2.523 0.578", "H 1.391 0.369 2.610", "H -0.275 -1.273 4.518", "H 4.090 0.527 -0.355", "H 0.565 1.216 0.672", "H 1.196 -2.115 1.237", "H 2.613 -1.352 0.088", "H 3.177 -0.387 3.313", "H 3.226 0.339 1.931"], "the products' complex": ["O 4.986 -0.394 1.031", "Si 3.360 -0.500 1.026", "O 3.012 -1.237 2.436", "O 2.845 -1.351 -0.268", "O 2.677 0.987 0.981", "Si 1.417 1.961 0.710", "O 0.284 1.671 1.841", "O 0.852 1.889 -0.803", "N -2.333 1.649 -1.926", "Si -3.914 2.198 -2.645", "F 1.958 3.460 0.901", "O -1.320 -1.234 0.402", "P -0.764 -1.436 -1.091", "O -1.880 -1.056 -2.016", "O -0.488 -2.990 -1.247", "O 0.534 -0.668 -1.249", "O 1.661 -3.844 0.012", "O 0.284 -1.026 2.538", "O -2.182 1.373 0.911", "H 5.437 -0.078 0.234", "H 2.045 -1.292 2.630", "H 1.965 -1.093 -0.685", "H -0.673 1.683 1.554", "H 0.647 0.953 -1.101", "H -2.159 0.611 -2.072", "H -3.814 1.948 -4.095", "H -4.047 3.631 -2.324", "H -4.945 1.370 -1.992", "H -2.304 1.764 -0.888", "H -0.655 -1.269 1.147", "H -1.516 2.147 -2.304", "H 0.321 -3.335 -0.750", "H 2.216 -3.031 0.004", "H 1.482 -4.017 0.950", "H -0.185 -1.308 3.339", "H 0.241 -0.042 2.532", "H -2.083 0.401 0.797", "H -2.958 1.504 1.478"]}, "run_times": ["search by a learned potential (OrbMol-v2) plus a model of solvation (38 atoms): 905 s on 32 vCPUs (AMD EPYC).", "convergence of saddles, with the descents to their ends, by B3LYP-D4 in C-PCM water, in PySCF, 2 runs (38 atoms): 1,806 to 2,791 s each on 16 vCPUs (AMD EPYC).", "relaxation of the lowest candidates by B3LYP-D4 in C-PCM water, in PySCF, 4 runs (38 atoms): 504 to 1,165 s each on 16 vCPUs (AMD EPYC).", "vibrations by B3LYP-D4 in C-PCM water, in PySCF, 12 runs (38 atoms): 1,073 to 1,831 s each on 32 vCPUs (AMD EPYC, Intel Xeon).", "def2-TZVPD single points in PySCF, in four functionals in SMD water, and in ωB97M-V also in C-PCM and a vacuum, 6 runs (38 atoms): 969 to 1,928 s each on 16 vCPUs (AMD EPYC, Intel Xeon).", "search by a learned potential (OrbMol-v2) plus a model of solvation, 3 runs (14 to 19 atoms): 110 to 689 s each on 16 vCPUs (AMD EPYC, Intel Xeon).", "relaxation of the lowest candidates by B3LYP-D4 in C-PCM water, in PySCF, 3 runs (14 to 19 atoms): 283 to 333 s each on 8 vCPUs (AMD EPYC).", "vibrations by B3LYP-D4 in C-PCM water, in PySCF, 3 runs (14 to 19 atoms): 184 to 496 s each on 16 vCPUs (AMD EPYC).", "search by a learned potential (OrbMol-v2) plus a model of solvation, 2 runs (2 to 7 atoms): 11 to 22 s each on 4 vCPUs (AMD EPYC).", "relaxation of the lowest candidates by B3LYP-D4 in C-PCM water, in PySCF, 2 runs (2 to 7 atoms): 12 to 19 s each on 4 vCPUs (AMD EPYC).", "vibrations by B3LYP-D4 in C-PCM water, in PySCF, 2 runs (2 to 7 atoms): 7 to 32 s each on 4 vCPUs (AMD EPYC).", "def2-TZVPD single points in PySCF, in four functionals in SMD water, and in ωB97M-V also in C-PCM and a vacuum, 5 runs (2 to 19 atoms): 11 to 468 s each on 4 vCPUs (AMD EPYC)."]}